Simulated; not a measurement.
{"formula": "Ti3V2Mn3", "space_group": "Immm", "property": "magnetic ground state among collinear orders", "method": {"name": "r²SCAN", "program": "dft", "known_error": "On metals of V to Ni other than oxides and halides in our tests, it told rightly whether a magnet has a net moment or is an antiferromagnet in 82 of 96, made strong magnets' net moments 14% too large on average, and gave moments to 13 of 22 that have no magnetic order. Its competing phases and elements may have used any of our builds. Put on one zero, their energies agreed within 0.13 meV per atom in nine of ten, but about one magnetic run in fifty ended in another state."}, "notes": ["The moments are spins alone, and a site's is that within a sphere whose radius is about 0.4 of its atom's shortest bond.", "A label such as Ti1 counts that element's sites, in the structure's order.", "Plain r²SCAN's moments in the antiferromagnetic metals that we tested were about right where the measured ones are large, but 1 to 2 μB too high where those are about 2 μB or less. Plain r²SCAN also gives moments, small or large, to many metals that have no magnetic order."], "caution": "Some of these results are doubtful; see the notes after them.", "structure": {"cell": {"a": 3.001, "b": 4.317, "c": 16.821}, "sites": [["Ti", "2a", 0, 0, 0], ["Ti", "4j", 0.5, 0, 0.3799], ["V", "4i", 0, 0, 0.2415], ["Mn", "2c", 0.5, 0.5, 0], ["Mn", "4j", 0.5, 0, 0.1293]], "relaxed_in": "r²SCAN", "starting_structure": "a calculated one from the Alexandria database"}, "values": {"magnetic_order": "antiferromagnetic", "kind_of_order_is_decided_in_this_method": true, "net_moment_μB_per_formula_unit": 0.0, "site_moments_μB": {"Ti1": [0.62, -0.62], "Ti2": [0.46, -0.46], "V": [1.13, -1.13], "Mn1": [1.14, -1.14], "Mn2": [1.74, -1.74]}, "list_of_orders": [{"order": "the ground state's order (spins opposed in all of the Mn2–V pairs at 2.37 Å and all of the V–V pairs at 2.64 Å)", "energy_meV_per_magnetic_atom": -8.6}, {"order": "spins opposed in all of the Mn2–V pairs at 2.37 Å and none of the V–V pairs at 2.64 Å (0.4 μB on Ti, 0.7 μB on V and 1.0 μB on Mn)", "energy_meV_per_magnetic_atom": 0}, {"order": "no moments", "energy_meV_per_magnetic_atom": 17.6}]}, "ground_state": {"method": "r²SCAN", "program": "dft", "energy_above_hull_meV_per_atom": 45}, "notes_on_the_results": {"notes": ["By their coarse meshes of k-points, the list's energies can be several meV off.", "Spins are opposed in all of the Mn2–V pairs at 2.41 Å and in all of the V–V pairs at 2.64 Å. The spins form alternating (100) layers, 1.5 Å apart.", "This is the lowest state found from 45 collinear starts. The list's distances and energies, per V or Mn atom, are from rougher runs with fewer k-points, on the structure relaxed from parallel spins. With the two compared states relaxed and with the full k-points, this state lies 14.3 meV per V or Mn atom below the state that parallel spins led to. Some spins of a parallel start turned over by themselves, so there is no relaxed parallel state to compare with."]}}